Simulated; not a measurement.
{"formula": "Nb3TeCl7", "space_group": "P-3m1", "property": "spin–orbit splittings at the band edges", "method": {"name": "r²SCAN with spin–orbit coupling", "program": "dft", "known_error": "In our tests on 11 semiconductors with no atom heavier than tellurium, r²SCAN's split-off energies were typically 5% under the measured ones (in Carrier and Wei, arXiv:cond-mat/0403409), while its gaps are usually too narrow, and its spin splittings have had only one test against measurement (Sakano et al., arXiv:1205.3005)."}, "notes": ["The bands, and so the gap, were made self-consistent with spin–orbit coupling, with no atom moved.", "The crystal has an inversion, which with time reversal keeps every level twofold, so no band's spins are split."], "caution": "The crystal's structure or ground state is in some doubt; see the notes after the results.", "structure": {"cell": {"a": 6.892, "c": 12.646}, "sites": [["Nb", "6i", 0.473, 0.527, 0.2399], ["Te", "2d", "1/3", "2/3", 0.4087], ["Cl", "2d", "1/3", "2/3", 0.8684], ["Cl", "6i", 0.1655, 0.8345, 0.6592], ["Cl", "6i", 0.1677, 0.8323, 0.1154]], "relaxed_in": "r²SCAN+rVV10", "starting_structure": "a calculated one from the Materials Project"}, "values": {"r²SCAN_gap_without_the_coupling_eV": 0.89, "r²SCAN_gap_with_the_coupling_eV": 0.89, "valence_top_at": "M", "conduction_bottom_at": "M", "valence_spin_splitting_meV": 0, "valence_spin_splitting_coefficient_α_eV_Å": 0, "conduction_spin_splitting_meV": 0, "conduction_spin_splitting_coefficient_α_eV_Å": 0}, "ground_state": {"method": "r²SCAN+rVV10", "program": "dft", "energy_above_hull_meV_per_atom": 0, "magnetic_order": "none"}, "notes_on_the_results": {"notes": ["Without the coupling, neither edge is a threefold level that lies clear of the other bands, so no split-off energy is given.", "The remaining notes are on the crystal's structure and ground state.", "At its size, the gap in r²SCAN+rVV10 is typically 20 to 40% too narrow, by our tests, and can be under half the real one."]}, "run_times": {"this_property": ["r²SCAN single point (22 atoms, 36 k-points): 12 s on 4 vCPUs (AMD EPYC).", "r²SCAN single point (22 atoms, 108 k-points): 11 s on 16 vCPUs (AMD EPYC).", "r²SCAN single point with band energies, 3 runs (22 atoms, 75 k-points): from 8 s (bands at 11 k-points) to 15 s (bands at 51 k-points) on 16 vCPUs (AMD EPYC), summing to 34 s.", "r²SCAN+SOC single point with band energies (22 atoms, 36 k-points, with a search for the band edges over many further k-points): 30 s on 16 vCPUs (AMD EPYC).", "Together these used 21 vCPU-minutes."]}}